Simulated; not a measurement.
{"formula": "NaYSnCl6", "space_group": "P-31c", "property": "band gap", "method": {"name": "HSE06, without phonons or spin–orbit coupling, but for the values that name the coupling", "program": "dft"}, "notes": ["The change that spin–orbit coupling makes to the gap is from HSE06 made self-consistent with it."], "values": {"band_gap_eV": 4.12, "gap_type": "indirect", "valence_top_at": "Γ", "conduction_bottom_at": "M", "least_direct_gap_eV": 4.4, "least_direct_gap_at": "Γ", "band_gap_with_spin_orbit_eV": 4.06, "least_direct_gap_with_spin_orbit_eV": 4.17}, "structure": {"cell": {"a": 6.87, "c": 12.113}, "sites": [["Na", "2c", "1/3", "2/3", 0.25], ["Y", "2d", "2/3", "1/3", 0.25], ["Sn", "2b", 0, 0, 0], ["Cl", "12i", 0.012, 0.3539, 0.6269]], "relaxed_in": "r²SCAN+rVV10", "starting_structure": "a calculated one from the Alexandria database"}, "ground_state": {"method": "r²SCAN+rVV10", "program": "dft", "energy_above_hull_meV_per_atom": 31, "band_gap_eV": 3.48, "band_gap_with_spin_orbit_eV": 3.43, "magnetic_order": "none"}, "notes_on_the_results": {"on_the_method": {"known_error": "In our tests on ten ionic halides to which it gave 4 to 6 eV, HSE06 was 1.1 to 2.6 eV narrower than the measured band gap."}}, "run_times": {"this_property": ["HSE06 single point with band energies (18 atoms, 12 k-points, bands at 4 k-points): 46 s on 16 vCPUs (Intel Xeon).", "HSE06 single point (18 atoms, 12 k-points): 7 s on 16 vCPUs (AMD EPYC).", "HSE06+SOC single point (18 atoms, 12 k-points): 90 s on 16 vCPUs (Intel Xeon).", "Together these used 38 vCPU-minutes."]}}